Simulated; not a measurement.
{"formula": "Hf3TaC2As2", "space_group": "P3m1", "property": "relaxed structure and formation energy", "method": {"name": "r²SCAN", "program": "dft", "known_error": "On compounds other than oxides and halides in our tests, it missed measured formation enthalpies by 0.06 eV per atom and volumes by 1.6% on average. Its competing phases and elements may have used any of our builds. Put on one zero, their energies agreed within 0.13 meV per atom in nine of ten, but about one magnetic run in fifty ended in another state."}, "notes": ["A learned potential took the relaxation's first steps, and DFT finished it. No distortion of lower symmetry was looked for, except any that an order of spins or orbitals brings, so the crystal may be unstable against one.", "The values with spin–orbit coupling rest on a further run, with no atom moved. All the others leave it out.", "The hull is built from a list of measured and predicted phases of these elements, in the same method. Most of those were relaxed by a learned potential and then loosely by DFT, which in a few left the potential's cell as it was.", "In our tests the cohesive energies of 22 transition metals missed by 0.4 eV per atom on average, and a compound carries its elements' errors in proportion.", "The states at the Fermi level are averaged over about 0.1 eV.", "A label such as Hf1 counts that element's sites, in the structure's order.", "Our list of phases has no other structure of this formula, so none was compared."], "structure": {"cell": {"a": 3.399, "c": 12.257}, "sites": [["Hf", "1a", 0, 0, 0], ["Hf", "1a", 0, 0, 0.3056], ["Hf", "1b", "1/3", "2/3", 0.5068], ["Ta", "1b", "1/3", "2/3", 0.8079], ["C", "1c", "2/3", "1/3", 0.4063], ["C", "1c", "2/3", "1/3", 0.9001], ["As", "1a", 0, 0, 0.6629], ["As", "1b", "1/3", "2/3", 0.1527]], "relaxed_in": "r²SCAN", "before_relaxation": {"source": "a calculated one from the Open Quantum Materials Database", "space_group": "P3m1", "cell": {"a": 3.391, "c": 12.415}, "sites": [["Hf", "1a", 0, 0, 0], ["Hf", "1a", 0, 0, 0.3077], ["Hf", "1b", "1/3", "2/3", 0.507], ["Ta", "1b", "1/3", "2/3", 0.8095], ["C", "1c", "2/3", "1/3", 0.4069], ["C", "1c", "2/3", "1/3", 0.9013], ["As", "1a", 0, 0, 0.6636], ["As", "1b", "1/3", "2/3", 0.1539]]}}, "values": {"formation_energy_eV_per_atom": -1.009, "energy_above_hull_meV_per_atom": 31, "cohesive_energy_eV_per_atom": 7.01, "band_gap_eV": 0.0, "states_at_fermi_level_per_eV_per_atom": 0.39, "unenhanced_sommerfeld_coefficient_mJ_per_K2_per_mol_of_atoms": 0.92, "density_g_per_cm3": 12.05, "volume_Å3_per_atom": 15.33, "magnetic_order": "none", "formation_energy_with_spin_orbit_eV_per_atom": -1.009, "band_gap_with_spin_orbit_eV": 0.0, "states_at_fermi_level_with_spin_orbit_per_eV_per_atom": 0.38, "dimensions_of_bonding": 3, "is_polar": true, "nearest_neighbours_Å": {"Ta–C": 2.26, "Hf–C": 2.31, "Ta–As": 2.65, "Hf–As": 2.71}, "neighbours": {"Hf1": "3 C at 2.31 Å, 3 As at 2.71 Å, 3 Ta at 3.06 Å and 7 Hf (6 at 3.40 and 1 at 3.75 Å) [HfC₃As₃ octahedron, angles 78 to 95°]", "Hf2": "3 C at 2.32 Å, 3 As at 2.71 Å and 10 Hf (3 at 3.15, 6 at 3.40 and 1 at 3.75 Å) [HfC₃As₃ octahedron, angles 78 to 94°]", "Hf3": "3 C at 2.32 Å, 3 As at 2.74 Å, 9 Hf (3 at 3.15 and 6 at 3.40 Å) and 1 Ta at 3.69 Å [HfC₃As₃ octahedron, angles 77 to 94°]", "Ta": "3 C at 2.26 Å, 3 As at 2.65 Å, 4 Hf (3 at 3.06 and 1 at 3.69 Å) and 6 Ta at 3.40 Å [TaC₃As₃ octahedron, angles 80 to 97°]", "C1": "6 Hf at 2.32 Å", "C2": "3 Ta at 2.26 Å and 3 Hf at 2.31 Å", "As1": "3 Ta at 2.65 Å and 3 Hf at 2.74 Å", "As2": "6 Hf at 2.71 Å"}, "lowest_mixture_of_other_formulas": [{"formula": "HfAs", "space_group": "P6_3/mmc", "share_of_atoms": 0.5, "formation_energy_eV_per_atom": -1.151, "structure_is_from": "the Materials Project"}, {"formula": "HfTaC2", "space_group": "R-3m", "share_of_atoms": 0.5, "formation_energy_eV_per_atom": -0.931, "structure_is_from": "the Materials Project"}], "energy_above_that_mixture_meV_per_atom": 31}, "notes_on_the_results": {"notes": ["Through its 3 C and 3 As, Hf1 shares a face with 1 Hf, edges with 6 Hf and 3 Ta, and corners with 6 Hf (Hf–As–Hf 138°) and 3 Ta. Through its 3 C and 3 As, Hf2 shares a face with 1 Hf, edges with 9 Hf, and corners with 9 Hf (Hf–C/As–Hf 138 to 180°). Through its 3 C and 3 As, Hf3 shares a face with 1 Ta, edges with 9 Hf, and corners with 3 Hf (Hf–C–Hf 180°) and 6 Ta. Through its 3 C and 3 As, Ta shares a face with 1 Hf, edges with 3 Hf and 6 Ta, and corners with 9 Hf.", "The formation energy is relative to hcp Hf, bcc Ta, graphite and black As (not its usual form).", "The relaxed crystal is itself among the listed phases, one from OQMD.", "No lower state came from starting with parallel spins."]}, "run_times": {"relaxation_and_ground_state": ["The learned potential PET-MAD, first guess at the structure, which DFT may not use (8 atoms): 11 s on 4 vCPUs (Intel Xeon).", "r²SCAN single point, 5 runs (8 atoms): from 11 s (324 k-points, light settings) to 26 s (900 k-points) on 4 vCPUs (AMD EPYC), summing to 82 s.", "r²SCAN relaxation (8 atoms, 363 k-points, 5 steps): 8 s on 16 vCPUs (AMD EPYC).", "r²SCAN single point with band energies (8 atoms, 450 k-points, bands at 192 k-points): 12 s on 16 vCPUs (AMD EPYC).", "r²SCAN single point with density of states (8 atoms, 225 k-points, 1,800-point k-mesh for the density of states): 27 s on 4 vCPUs (AMD EPYC).", "r²SCAN+SOC single point with density of states (8 atoms, 225 k-points, 1,800-point k-mesh for the density of states): 24 s on 16 vCPUs (AMD EPYC).", "Together these used 20 vCPU-minutes."]}}